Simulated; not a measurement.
{"formula": "Na2SrCeBr8", "space_group": "P2/m", "property": "effective masses", "method": {"name": "r²SCAN+rVV10 without spin–orbit coupling or phonons, as the bare bands' conductivity masses, averaged over each edge's carriers at 300 K", "program": "The DFT code and BoltzTraP2 26.3.1"}, "notes": ["A carrier's mass is the harmonic mean over directions.", "The distance to the next band is the least at one k-point, among the states within 0.1 eV of the edge.", "A density-of-states mass gives the effective density of states at 300 K, and can lie under the conductivity mass where a band isn't parabolic.", "Values are capped at 50 mₑ. A heavier mass is only rough, and the interpolation's noise can make it far too light.", "Coordinates of k are in the reciprocal axes of the conventional cell.", "The remaining notes are on the crystal's structure and ground state.", "r²SCAN leaves the 4f electron of trivalent Ce at the Fermi level, which can make an insulator a metal. A partly filled 4f shell has several states in r²SCAN, and a calculation can end in one that is up to 0.1 eV per atom above the lowest."], "caution": "Some of these results are doubtful; see the notes after them.", "values": {"electron_mass_mₑ": "over 50", "electron_masses_by_direction_mₑ": {"at 2° from a": "over 50", "along b": "over 50", "at 2° from the normal to the ab plane": "over 50"}, "electron_density_of_states_mass_mₑ": 32, "effective_density_of_conduction_states_at_300_K_per_cm3": 4.6e+21, "conduction_bottom_at": "zone-boundary point k = (0.5, 0, −0.5)", "distance_to_the_next_conduction_band_eV": 0.13, "hole_mass_mₑ": 7.4, "hole_masses_by_direction_mₑ": {"at 9° from [101]": 2.9, "at 6° from [10−1]": 19, "along b": "over 50"}, "hole_density_of_states_mass_mₑ": 10, "effective_density_of_valence_states_at_300_K_per_cm3": 8e+20, "valence_top_at": "zone-boundary point k = (0, 0.5, 0)", "distance_to_the_next_valence_band_eV": 0.1}, "structure": {"cell": {"a": 6.575, "b": 8.861, "c": 6.92, "beta": 91.61}, "sites": [["Na", "2i", 0, 0.24, 0], ["Sr", "1g", 0.5, 0, 0.5], ["Ce", "1h", 0.5, 0.5, 0.5], ["Br", "2m", 0.2384, 0, 0.1526], ["Br", "2n", 0.2518, 0.5, 0.1688], ["Br", "4o", 0.2568, 0.273, 0.6531]], "relaxed_in": "r²SCAN+rVV10", "starting_structure": "a calculated one from the Alexandria database"}, "ground_state": {"method": "r²SCAN+rVV10", "program": "dft", "energy_above_hull_meV_per_atom": 54, "magnetic_order": "none"}, "notes_on_the_results": {"notes": ["The conduction band comes within 0.02 eV of its bottom at the zone-boundary point k = (0, 0.5, 0) too.", "Electrons, whose edge lies at the zone-boundary point k = (0.5, 0, −0.5): 4000 mₑ at 2° from a, 18000 along b and 22000 at 2° from the normal to the ab plane, with a harmonic mean of 8600. Their band comes within 0.02 eV of that edge at the zone-boundary point k = (0, 0.5, 0), where the gap counts as direct. Their density-of-states mass, with all bands and valleys, is 32.5 mₑ. At the edge's own wavevector, the next band lies 0.17 eV higher. Among the states within 0.1 eV of the edge, that vertical distance falls to about 0.13 eV.", "Holes, whose edge lies at the zone-boundary point k = (0, 0.5, 0): 2.88 mₑ at 9° from [101], 18.7 at 6° from [10−1] and 310 along b, with a harmonic mean of 7.42. Their density-of-states mass, with all bands and valleys, is 10.1 mₑ. At the edge's own wavevector, the next band lies 0.31 eV lower. Among the states within 0.1 eV of the edge, that vertical distance falls to about 0.10 eV.", "The gap of these bands, 0.61 eV, is well under HSE06's with spin–orbit coupling, 1.51, so their edges may be other states than the real ones, or have other shapes.", "The conduction band may be cerium's 4f, which r²SCAN misplaces.", "The remaining notes are on the crystal's structure and ground state.", "At its size, the gap in r²SCAN+rVV10 is typically 20 to 40% too narrow, by our tests, and can be under half the real one.", "Its Ce comes out tetravalent, with no moment, which is doubtful in a compound without N, O, F or Cl: in our tests Ce was trivalent in all 30 such compounds that had a gap and a measured structure, though most of their formulas ask for that. So the real crystal, if it exists, may have moments on Ce, and then a narrower gap or none, whatever the method's usual error."], "on_the_method": {"known_error": "We have no test on bands as narrow as its electrons' and holes', whose masses depend strongly on the functional, and whose real carriers often hop as small polarons."}}, "run_times": {"this_property": ["r²SCAN+rVV10 single point with band energies, 5 runs (12 atoms, 60 k-points): from 12 s (bands at 48 k-points) to 45 s (bands at 320 k-points) on 16 vCPUs (Intel Xeon), summing to 2.0 min.", "r²SCAN+rVV10 single point with band energies (12 atoms, 60 k-points, bands at 1 k-point): 19 s on 4 vCPUs (Intel Xeon).", "BoltzTraP2, band interpolation and Boltzmann transport (12 atoms, 10 bands, 428 irreducible k-points): 5 s on 4 vCPUs (AMD EPYC).", "Together these used 33 vCPU-minutes."]}}